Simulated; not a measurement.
{"formula": "Na2BaCeF8", "space_group": "I-4m2", "property": "refractive index and optical absorption", "method": {"name": "r²SCAN by independent particles, moved to HSE06's gap, without excitons, local fields, phonons or spin–orbit coupling", "program": "dft", "known_error": "In our tests on 54 crystals with direct gaps over 1.2 eV, it missed the refractive index measured below the gap by 3% on average, while Abbe numbers were about a quarter too high, and absorption near the edge was often only half the measured."}, "notes": ["r²SCAN misplaces the f levels of Ce, so the transitions from or to them are unreliable.", "The onsets share the error of HSE06's gap. In our three tests on gaps that end in an empty f level, HSE06 without spin–orbit coupling lay 0 to 1.1 eV above the measured optical gap.", "The remaining notes are on the crystal's structure and ground state.", "The gap of a halide in r²SCAN is typically 25 to 35% too narrow, by our tests."], "caution": "Some of these results are doubtful; see the notes after them.", "structure": {"cell": {"a": 5.651, "c": 11.584}, "sites": [["Na", "2a", 0, 0, 0], ["Na", "2c", 0, 0.5, 0.25], ["Ba", "2b", 0, 0, 0.5], ["Ce", "2d", 0, 0.5, 0.75], ["F", "16j", 0.227, 0.2594, 0.8631]], "relaxed_in": "r²SCAN", "starting_structure": "a calculated one from the Alexandria database"}, "values": {"refractive_index_at_long_wavelengths": 1.54, "electronic_permittivity": 2.36, "refractive_index_at_589_nm": 1.56, "refractive_index_at_589_nm_by_polarisation": {"across c": 1.55, "along c": 1.56}, "birefringence_at_long_wavelengths": 0.007, "birefringence_at_589_nm": 0.008, "abbe_number": 34, "onset_of_direct_absorption_at_1_per_μm_eV": 4.77, "onset_above_band_gap_eV": 0.06, "onset_of_direct_absorption_at_10_per_μm_eV": 4.93, "direct_absorption_at_589_nm_per_μm": 0, "efficiency_of_an_ideal_solar_cell_0.5_μm_thick_by_direct_absorption_percent": 0.0}, "ground_state": {"method": "r²SCAN", "program": "dft", "energy_above_hull_meV_per_atom": 28, "magnetic_order": "none"}, "notes_on_the_results": {"notes": ["Every transition is moved up by 1.72 eV, which makes the least direct gap 4.73 eV, as in HSE06. That is also its band gap, to within 0.02 eV.", "The transition across r²SCAN's least direct gap, at Γ, is forbidden or nearly so: its Kane energy 2|p|²/m is under 0.01 eV. No transition at that point up to 3.0 eV higher has a mean Kane energy of 1 eV.", "The polarisations' onsets lie close together: their spread, from where one reaches 1 per μm to where all do, is 0.02 eV.", "Up to 12 eV, the mean ε₂, smoothed by 0.1 eV, has peaks of 1.7 at 5.3 eV, 1.2 at 7.3 eV and 2.2 at 11.8 eV.", "Spin–orbit coupling, which is left out, narrows the least direct gap by 0.16 eV, and may move the onsets by as much."]}, "run_times": {"this_property": ["HSE06 single point with band energies (12 atoms, 75 k-points, bands at 6 k-points): 1.7 min on 16 vCPUs (Intel Xeon).", "r²SCAN single point with independent-particle optics (12 atoms, 5×5×5 k-mesh, 104 bands, k·p interpolation between the k-points): 38 s on 4 vCPUs (Intel Xeon).", "r²SCAN single point with independent-particle optics (12 atoms, 5×5×5 k-mesh, 1 k-point for the optics, 38 empty bands): 25 s on 4 vCPUs (Intel Xeon).", "Together these used 32 vCPU-minutes."]}}